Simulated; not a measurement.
{"material": "amorphous La₃₉Hf₂₅Si₂₄Zr₁₂ oxide", "family": "amorphous high-κ oxides", "design": {"base": "La", "second": "Zr", "second_percent": 12, "third": "Si", "third_percent": 24, "fourth": "Hf", "fourth_percent": 25, "nitrogen": 0}, "nominal_atomic_percent": {"Hf": 8.91, "La": 13.9, "O": 64.35, "Si": 8.56, "Zr": 4.28}, "method": "One cell of this glass, which learned potentials quenched from the melt and DFT then relaxed. One cell's values scatter about the glass's. Springs kept the hot anions from pairing. So fast a quench leaves more disorder than a real glass has, and the composition may really crystallise or unmix. VASP then calculated the cells in r²SCAN+rVV10 at one k-point, without spin. A cell counts as relaxed if no force is over 0.15 eV/Å. A learned potential proposes how the ions follow a strain or a field, and directions in which it slides are pinned. That can leave one cell's modulus a fifth too high. The moduli are Voigt's averages, an upper bound. Neighbours are counted within 1.32 times the cation's usual distance to its three nearest anions, and their means are over the cations. The mean bond length averages each kind of bond's median. The formation energy is from the elements' crystals and molecules, whose runs had their own cutoff and k-meshes, with no correction. The electrons' responses are plain r²SCAN's. The spectrum is of independent electrons on a finer mesh, with the empty bands raised by HSE06's shift. Tauc's line is fitted where α is 30,000 to 200,000 per cm, and no gap is given where it ends well below the cells' lowest transitions. The index is at 633 nm, from ε∞ in a finite field, with that spectrum's dispersion.", "check_against_measurements": {"summary": "Against measurements on dense films and bulk glasses of oxides and oxynitrides, this method's mean error, and its root-mean-square error in a change, were: density 1% low and 5% (45 cases); Young's modulus 18% low and 21% (29 cases); index 1% high and 3% (34 cases); dielectric constant κ 3% low and 37% (76 cases); Tauc gap 13% low and 23% (31 cases, and 1 with no value). Over amorphous materials of all sorts, they were 1% high and 2% for 50 bond lengths, and 1% high and 13% for 53 coordination numbers. No formation energy or thermal conductivity was compared.", "properties": {"density": {"bar": "met", "least_change_taken_as_resolved": "12%"}, "Young's modulus": {"bar": "missed, with an error in a change of 21% (23% among films), against a bar of 11% and 64% for predicting no change", "least_change_taken_as_resolved": "26%"}, "refractive index": {"bar": "missed, with an error in a change of 4.1% among films, against a bar of 3.5% and 19% for predicting no change", "least_change_taken_as_resolved": "7%"}, "dielectric constant κ": {"bar": "missed, with an error in a change of 37% (45% among films), against a bar of 15% and 90% for predicting no change", "least_change_taken_as_resolved": "57%"}, "Tauc gap": {"bar": "missed, with an error in a change of 23%, against a bar of 9% and 39% for predicting no change", "least_change_taken_as_resolved": "26%"}, "mean bond length": {"bar": "missed, with an error in a change of 2.7% among films, against a bar of 2% and 22% for predicting no change", "least_change_taken_as_resolved": "4%"}, "mean coordination number": {"bar": "missed, with an error in a change of 13% (15% among films), against a bar of 10% and 69% for predicting no change", "least_change_taken_as_resolved": "17%"}}}, "known_limit": "In the comparison with measurements, five of nine films with much La or Zr had a calculated κ of 1.6 to 1.8 times the measured one, though two of LaLuO₃ had a third too little. So a rise in κ that comes from adding either may not be real.", "atoms_in_the_cell": {"Hf": 9, "La": 14, "O": 65, "Si": 9, "Zr": 4}, "density_g_per_cm3": 5.949, "youngs_modulus_gpa": 80.363, "mean_coordination": 5.833, "mean_bond_length_angstrom": 2.198, "formation_energy_ev_per_atom": -3.583, "static_dielectric_constant": 16.19, "refractive_index": 1.93, "tauc_gap_ev": 5.839, "bulk_modulus_gpa": 66.264, "shear_modulus_gpa": 30.96, "electronic_dielectric_constant": 3.631, "hse06_gap_between_levels_at_gamma_ev": 5.569, "failures": [], "structure_from_the_learned_potential": {"cubic_cell_side_angstrom": 11.323, "positions_angstrom": {"Hf": [[1.719, 1.698, 6.387], [2.477, 4.573, 8.605], [0.361, 4.853, 11.151], [11.104, 2.003, 8.911], [6.388, 10.582, 3.452], [0.027, 4.582, 6.208], [2.398, 7.493, 6.88], [5.867, 4.21, 10.612], [4.118, 10.96, 1.256]], "La": [[6.398, 7.518, 1.176], [1.331, 3.238, 3.167], [3.428, 8.585, 3.618], [5.922, 2.777, 2.514], [5.059, 2.194, 8.006], [10.627, 6.545, 2.799], [8.765, 7.765, 6.637], [9.717, 7.865, 10.44], [2.451, 7.798, 11.0], [7.426, 4.35, 5.384], [5.796, 6.789, 8.278], [0.477, 10.191, 1.693], [7.435, 0.599, 10.977], [9.923, 1.054, 3.847]], "O": [[5.718, 1.139, 4.287], [2.04, 5.713, 10.209], [3.536, 0.855, 5.855], [3.111, 6.756, 5.035], [1.487, 3.371, 0.691], [6.889, 4.392, 8.738], [2.707, 9.529, 1.418], [3.621, 5.717, 7.299], [10.222, 4.262, 1.43], [5.238, 9.391, 2.176], [3.024, 1.256, 0.85], [7.024, 6.343, 6.182], [5.23, 10.749, 10.897], [6.509, 0.554, 6.841], [1.015, 8.344, 3.232], [4.714, 4.348, 1.116], [0.971, 1.176, 10.444], [11.293, 2.756, 7.006], [7.94, 9.215, 0.324], [4.581, 8.468, 9.848], [9.349, 2.811, 9.27], [10.964, 10.303, 4.142], [6.85, 8.844, 7.373], [1.075, 5.859, 7.307], [8.367, 6.836, 8.734], [1.524, 8.946, 5.681], [6.066, 0.541, 1.787], [7.813, 10.642, 9.217], [7.737, 9.094, 2.928], [9.118, 11.29, 7.0], [2.754, 10.311, 10.155], [11.009, 4.69, 4.281], [7.995, 11.112, 4.706], [1.995, 3.81, 5.582], [9.128, 11.127, 1.798], [4.262, 4.207, 9.45], [4.148, 8.42, 7.11], [8.315, 5.988, 1.93], [5.212, 5.106, 3.538], [0.664, 3.763, 9.395], [6.0, 2.188, 10.217], [4.557, 10.955, 8.401], [1.622, 8.458, 8.542], [2.761, 2.671, 7.885], [6.194, 6.204, 10.675], [7.544, 3.731, 0.609], [10.526, 7.757, 4.992], [8.173, 3.537, 3.068], [0.493, 6.61, 0.791], [8.453, 2.129, 5.658], [10.269, 0.136, 9.432], [10.004, 8.596, 1.656], [9.999, 5.531, 10.279], [3.627, 11.269, 3.318], [9.459, 4.998, 6.862], [0.961, 0.438, 7.748], [3.688, 2.594, 3.774], [2.747, 5.031, 3.018], [5.317, 9.673, 4.827], [5.272, 3.764, 6.06], [0.709, 1.544, 4.654], [0.553, 1.256, 1.778], [4.095, 6.883, 1.735], [10.04, 9.213, 8.38], [0.315, 9.275, 10.838]], "Si": [[8.597, 4.384, 1.696], [7.929, 0.671, 6.104], [1.517, 1.751, 0.516], [4.083, 1.121, 4.352], [4.315, 10.07, 9.73], [4.136, 5.357, 2.277], [9.222, 10.637, 8.49], [8.711, 9.558, 1.73], [0.299, 8.9, 4.619]], "Zr": [[0.926, 10.225, 9.156], [8.841, 4.753, 8.803], [3.749, 4.818, 5.214], [5.42, 9.965, 6.816]]}}, "structure_relaxed_by_dft": {"cubic_cell_side_angstrom": 11.328, "positions_angstrom": {"Hf": [[1.714, 1.704, 6.387], [2.477, 4.569, 8.615], [0.367, 4.861, 11.151], [11.107, 2.0, 8.905], [6.383, 10.597, 3.456], [0.033, 4.59, 6.203], [2.41, 7.499, 6.896], [5.873, 4.205, 10.616], [4.122, 10.969, 1.263]], "La": [[6.399, 7.523, 1.172], [1.328, 3.255, 3.163], [3.443, 8.585, 3.628], [5.92, 2.783, 2.5], [5.035, 2.181, 8.037], [10.644, 6.559, 2.785], [8.782, 7.739, 6.641], [9.701, 7.867, 10.444], [2.439, 7.804, 11.012], [7.413, 4.327, 5.406], [5.804, 6.784, 8.275], [0.488, 10.195, 1.674], [7.455, 0.594, 10.988], [9.935, 1.05, 3.853]], "O": [[5.733, 1.166, 4.283], [2.042, 5.713, 10.213], [3.541, 0.88, 5.866], [3.138, 6.752, 5.046], [1.483, 3.374, 0.686], [6.892, 4.376, 8.742], [2.716, 9.527, 1.421], [3.614, 5.738, 7.327], [10.233, 4.259, 1.418], [5.245, 9.398, 2.182], [3.005, 1.241, 0.852], [7.025, 6.334, 6.173], [5.233, 10.751, 10.909], [6.512, 0.564, 6.845], [1.028, 8.358, 3.228], [4.716, 4.352, 1.112], [0.957, 1.179, 10.449], [11.296, 2.765, 7.008], [7.941, 9.213, 0.326], [4.571, 8.467, 9.856], [9.346, 2.798, 9.27], [10.988, 10.319, 4.138], [6.877, 8.842, 7.362], [1.07, 5.87, 7.307], [8.363, 6.821, 8.744], [1.534, 8.943, 5.686], [6.074, 0.547, 1.785], [7.812, 10.646, 9.222], [7.735, 9.1, 2.938], [9.125, 11.292, 6.996], [2.751, 10.322, 10.165], [11.019, 4.696, 4.272], [7.993, 11.12, 4.705], [1.987, 3.817, 5.602], [9.117, 11.14, 1.801], [4.261, 4.2, 9.451], [4.16, 8.428, 7.116], [8.327, 5.995, 1.92], [5.222, 5.093, 3.542], [0.651, 3.764, 9.401], [6.003, 2.184, 10.235], [4.56, 10.956, 8.406], [1.632, 8.466, 8.543], [2.74, 2.668, 7.898], [6.213, 6.198, 10.681], [7.553, 3.733, 0.601], [10.528, 7.767, 4.978], [8.171, 3.533, 3.062], [0.51, 6.612, 0.799], [8.466, 2.132, 5.663], [10.278, 0.122, 9.422], [10.015, 8.611, 1.658], [10.014, 5.546, 10.275], [3.656, 11.29, 3.323], [9.467, 5.009, 6.867], [0.964, 0.442, 7.75], [3.683, 2.62, 3.789], [2.746, 5.04, 3.017], [5.305, 9.696, 4.837], [5.258, 3.764, 6.091], [0.703, 1.567, 4.654], [0.527, 1.264, 1.778], [4.111, 6.892, 1.751], [10.018, 9.196, 8.367], [0.314, 9.274, 10.837]], "Si": [[8.607, 4.383, 1.693], [7.932, 0.672, 6.104], [1.504, 1.753, 0.52], [4.095, 1.145, 4.364], [4.316, 10.074, 9.741], [4.144, 5.357, 2.284], [9.22, 10.631, 8.486], [8.71, 9.562, 1.737], [0.309, 8.911, 4.617]], "Zr": [[0.936, 10.243, 9.163], [8.845, 4.749, 8.809], [3.751, 4.811, 5.217], [5.434, 9.966, 6.826]]}}, "run_times": ["melt and quench on the learned potential PET-MAD-S 1.6 (with VASP's single points, to correct its pressure), 6 runs (101 atoms): 7,155 to 10,515 s each on 4 vCPUs (AMD EPYC).", "r²SCAN+rVV10 relaxation in VASP, 6 runs (101 atoms): 324 to 1,004 s each on 16 vCPUs (AMD EPYC, Intel Xeon).", "r²SCAN response to a field in VASP, 4 runs (101 atoms): 1,954 to 3,930 s each on 16 vCPUs (AMD EPYC, Intel Xeon).", "r²SCAN+rVV10 force constants in VASP, 4 runs (101 atoms): 825 to 1,465 s each on 16 vCPUs (AMD EPYC, Intel Xeon).", "r²SCAN+rVV10 elastic constants in VASP, 6 runs (101 atoms): 1,250 to 3,007 s each on 16 vCPUs (AMD EPYC, Intel Xeon).", "HSE06 levels in VASP, 4 runs (101 atoms): 216 to 500 s each on 16 vCPUs (AMD EPYC).", "r²SCAN optical spectrum in VASP, 4 runs (101 atoms): 936 to 1,452 s each on 16 vCPUs (AMD EPYC)."]}